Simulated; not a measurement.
{"formula": "V2(SO4)3", "space_group": "C2/c", "property": "relaxed structure and formation energy", "method": {"name": "r²SCAN+U (U = 1 eV on V)", "program": "dft", "known_error": "On oxides and halides with a U in our tests, it missed measured formation enthalpies by 0.03 eV per atom and volumes by 1% on average. Its competing phases and elements may have used any of our builds. Put on one zero, their energies agreed within 0.13 meV per atom in nine of ten, but about one magnetic run in fifty ended in another state."}, "notes": ["A learned potential took the relaxation's first steps, and DFT finished it. No distortion of lower symmetry was looked for, except any that an order of spins or orbitals brings, so the crystal may be unstable against one.", "The hull is built from a list of measured and predicted phases of these elements, in the same method. Most of those were relaxed by a learned potential and then loosely by DFT, which in a few left the potential's cell as it was.", "The energies of the metals with a U, and of O₂, F₂ and Cl₂, each have a shift that is fitted to measured formation enthalpies.", "A label such as S1 counts that element's sites, in the structure's order.", "The formation energy is relative to V's fitted energy, orthorhombic S₈ and O₂'s fitted energy.", "In our tests on oxides, the gap in r²SCAN with a U missed measured ones by 0.5 eV on average, and was about as often too wide as too narrow.", "r²SCAN+U can choose the wrong magnetic order, or give one to a crystal that really has none."], "caution": "Some of these results are doubtful; see the notes after them.", "values": {"formation_energy_eV_per_atom": -1.802, "energy_above_hull_meV_per_atom": 59, "band_gap_eV": 1.28, "gap_is_direct": true, "least_direct_gap_eV": 1.28, "density_g_per_cm3": 3.24, "volume_Å3_per_atom": 11.77, "magnetic_order": "ferromagnetic", "kind_of_order_is_decided_in_this_method": true, "net_moment_μB_per_formula_unit": 4.0, "dimensions_of_bonding": 3, "is_polar": false, "nearest_neighbours_Å": {"S–O": 1.42, "V–O": 1.95}, "neighbours": {"V": "6 O at 1.95 to 2.15 Å [VO₆ octahedron, uneven bonds, angles 77 to 98°]", "S1 and S2": "4 O at 1.42 to 1.56 Å", "O1, O2, O3 and O4": "1 S at 1.47 to 1.49 Å and 1 V at 1.95 to 2.01 Å (S–O–V 138 to 158°)", "O5": "1 S at 1.42 Å", "O6": "1 S at 1.56 Å and 2 V at 2.04 and 2.15 Å"}, "shortest_distances_of_other_pairs_Å": {"V–V": 3.28}, "lowest_mixture_of_other_formulas": [{"formula": "VO(SO4)", "space_group": "Pnma", "share_of_atoms": 0.824, "formation_energy_eV_per_atom": -1.928, "structure_is_from": "the Materials Project"}, {"formula": "SO2", "space_group": "Aea2", "share_of_atoms": 0.176, "formation_energy_eV_per_atom": -1.137, "structure_is_from": "the Materials Project"}], "energy_above_that_mixture_meV_per_atom": -13}, "structure": {"cell": {"a": 12.728, "b": 7.934, "c": 8.643, "beta": 113.5}, "sites": [["V", "8f", 0.127, 0.2421, 0.0194], ["S", "4e", 0, 0.4408, 0.25], ["S", "8f", 0.1438, 0.135, 0.6644], ["O", "8f", 0.0198, 0.125, 0.6181], ["O", "8f", 0.0681, 0.3335, 0.1861], ["O", "8f", 0.0789, 0.4527, 0.8866], ["O", "8f", 0.1858, 0.0367, 0.1485], ["O", "8f", 0.1787, 0.2616, 0.5795], ["O", "8f", 0.2, 0.1682, 0.8584]], "relaxed_in": "r²SCAN+U (U = 1 eV on V)", "before_relaxation": {"source": "a calculated one from the Alexandria database", "space_group": "C2/c", "cell": {"a": 12.996, "b": 8.17, "c": 8.707, "beta": 113.98}, "sites": [["V", "8f", 0.1262, 0.2445, 0.0192], ["S", "4e", 0, 0.4428, 0.25], ["S", "8f", 0.143, 0.1276, 0.666], ["O", "8f", 0.0202, 0.1265, 0.6185], ["O", "8f", 0.0657, 0.3387, 0.1843], ["O", "8f", 0.0801, 0.4537, 0.8867], ["O", "8f", 0.1807, 0.0448, 0.1598], ["O", "8f", 0.1813, 0.2422, 0.5777], ["O", "8f", 0.1994, 0.1684, 0.8603]]}}, "notes_on_the_results": {"notes": ["Through its 6 O, V shares an edge with 1 V, and corners with 6 S. Through its 4 O, each S shares corners with 4 V.", "The crystal lies 59 meV per atom above another structure of this formula, one from the Materials Project in space group P2_1/c. That structure has a formation energy of −1.860 eV per atom and 12.3 Å³ per atom, and is listed with 68 atoms in its primitive cell. On its own mesh of k-points, that structure's gap is 1.4 eV in r²SCAN+U (a full calculation may find another magnetic order, and a gap that differs by about 1 eV).", "Occupations of the d shells' natural orbitals, out of 1 for each spin, with U = 1 eV on V: V, majority 0.99 × 2, 0.23, 0.19, 0.16 and minority 0.19, 0.17, 0.10, 0.07, 0.05.", "The electrons with a U may settle in several states, and this is the lowest that a search found in this cell.", "The band gap is direct, at the zone-boundary point k = (1, 0, 0). Both edges of the gap belong to the majority spin. Here k is in the reciprocal axes of the conventional cell."]}, "run_times": {"relaxation_and_ground_state": ["The learned potential PET-OMat, first guess at the structure, which DFT may not use (34 atoms): 14 s on 4 vCPUs (Intel Xeon).", "r²SCAN+U single point, 18 runs (spin-polarised): from 8 s (34 atoms, 24 k-points, light settings) to 7.3 min (34 atoms, 128 k-points) on 16 vCPUs, summing to 15 min.", "r²SCAN+U single point, 3 runs (34 atoms, light settings): from 20 s (24 k-points) to 33 s (16 k-points, spin-polarised) on 4 vCPUs (AMD EPYC), summing to 76 s.", "r²SCAN+U search for the lowest filling of the orbitals, 2 runs (34 atoms, 9 k-points, spin-polarised, light settings): 42 s to 3.7 min each on 4 vCPUs (AMD EPYC).", "r²SCAN+U relaxation (34 atoms, 24 k-points, spin-polarised, 8 steps): 27 s on 16 vCPUs (AMD EPYC).", "r²SCAN+U single point with band energies, 2 runs (34 atoms, 128 k-points, spin-polarised): 34 s (bands at 5 k-points) and 55 s (bands at 62 k-points) on 16 vCPUs (AMD EPYC).", "Together these used 4.9 vCPU-hours."]}}